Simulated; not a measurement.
{"material": "amorphous SiO₂/largely crystalline HfO₂ with an oxide layer of 50% Ca and 50% V", "family": "dipole layers between amorphous silica and largely crystalline hafnia", "design": {"dopant": "V", "codopant": "Ca", "share": 50}, "added_cations_1e14_per_cm2": {"Ca": 3.63, "V": 3.63}, "method": "Learned potentials made this structure. NEP89 quenched the two films, and PET-MAD relaxed them, and then, with every mass set to 25 u, melted the middle of the stack at 5000 K, held it at 3200 K for 4.5 ps, cooled it to 1400 K in 9 ps and then to 100 K, and relaxed it. r²SCAN at 500 eV (PAW, Γ point, dipole correction) then relaxed it for up to 12 steps, towards 0.12 eV/Å. Atoms tagged 0 stayed where the potentials put them, and those tagged 2 moved as one body. The undoped stacks' and crystalline oxides' values were calculated beforehand in the DFT code, with the same PAW files. A threshold shift is the vacuum step of a blank, which is the same stack with a layer of HfO₂, less this stack's.", "check_against_measurements": "This method missed its check: for six elements, differences between mean shifts were 0.32 V off, where 0.25 was allowed and predicting no change gives 0.44. That supports a large change's direction, and not its size. The other quantities are unchecked. No measured shift was compared for Ca. No measured shift was compared for V.", "limits": "There is no silicon channel, gate metal or fixed charge, and the layer was put at the interface by hand. The potentials have no explicit long-range electrostatics. PET-MAD's energies favour large dipoles more than r²SCAN's do, so it probably exaggerates differences between layers. The slab's free faces can set its gap. The melt's height is fixed by an assumed volume for each oxide, which the added thickness mostly repeats.", "note": "This is one small glass. Its step scatters from glass to glass by 0.6 to 1.2 V, depending on the layer, so only the mean of many is a prediction. A state's shares are as the DFT code divides it among the atoms, and another division would give other shares.", "zero_of_the_shifts": "The blank only adds HfO₂ to HfO₂, which should shift nothing, yet its vacuum step lies 0.26 ± 0.05 V from that of the stack with no layer, for an unknown cause. So the zero of these shifts is unsure by about that much, and those from the blank were mostly more negative than the measured ones.", "threshold_shift_of_all_cells_V": {"mean": -0.454, "standard_error": 0.074, "cells": 126, "mean_from_the_stack_with_no_layer": -0.197}, "r2SCAN": {"vacuum_step_hafnia_less_silica_eV": -0.651, "slab_gap_eV": 2.705, "highest_filled_state_shares": {"O": 0.95, "Si": 0.0, "Hf": 0.02, "V": 0.02, "Ca": 0.01}, "lowest_empty_state_shares": {"O": 0.25, "Si": 0.0, "Hf": 0.03, "V": 0.72, "Ca": 0.01}, "threshold_shift_V": -0.975, "largest_force_left_eV_per_angstrom": 0.059, "dopants": {"Ca": {"effective_coordination_number": 5.15, "oxygen_bond_angstrom": 2.347, "share_of_its_oxygens_on_Si": 0.17, "share_of_its_oxygens_on_Hf": 0.52}, "V": {"effective_coordination_number": 3.71, "oxygen_bond_angstrom": 1.705, "share_of_its_oxygens_on_Si": 0.12, "share_of_its_oxygens_on_Hf": 0.44}}, "Si_O_Si_bridges": 45, "oxygens_on_one_Si": 6, "O_O_bonds": 0}, "structure_from_the_learned_potentials": {"cell_angstrom": [10.5, 10.5, 29.0], "elements": "O O O Si O Si Si Si O O O O O O Si O Si Si O O O O O O Si O Si O O Si Si Si O Si O O O Si Si O O O O O O O O Si O O O Si O Si O O O O O O Si O Si O Si O Si O Si O Si O O O O O O O Hf O O O O O O Hf Hf Hf O Hf O Hf O O Hf O O O O O O O O O O Hf O O Hf O O O O Hf O Hf Hf O O O O Hf O Hf O O Hf O O O Hf Hf O O Hf Hf Hf Hf O Hf Hf O O Hf O V V O Ca O O O O V O Ca V O O O O Ca Ca O O O", "tags": "1010001111111110011110001100010101011111001110111010111000000010011100001121121121221222111112221212112112221122111122222121122111112122222122211111111111111111111111", "positions_angstrom": [[5.942, 9.746, 9.784], [4.009, 0.845, 5.677], [2.675, 1.146, 12.896], [4.506, 9.771, 5.792], [3.148, 3.468, 6.145], [2.521, 4.906, 6.741], [2.667, 4.956, 9.609], [8.748, 2.991, 9.095], [4.898, 10.169, 12.109], [9.299, 6.692, 11.234], [9.366, 2.133, 13.211], [10.185, 8.965, 12.074], [1.132, 5.314, 10.113], [7.549, 5.249, 15.464], [2.862, 2.169, 14.188], [4.399, 2.02, 8.037], [7.486, 9.611, 5.984], [3.983, 2.245, 9.658], [3.708, 1.115, 15.167], [3.408, 0.875, 10.338], [5.212, 7.702, 11.295], [7.993, 0.663, 5.842], [10.472, 0.589, 6.227], [8.596, 8.468, 5.569], [5.913, 9.168, 11.317], [6.172, 5.353, 10.394], [9.773, 7.464, 6.125], [3.448, 8.718, 5.081], [9.188, 4.302, 8.255], [3.352, 0.166, 11.812], [3.411, 1.947, 6.74], [1.536, 3.03, 16.818], [0.634, 7.739, 5.236], [9.131, 3.207, 12.033], [2.069, 1.305, 7.398], [2.417, 9.302, 11.846], [1.248, 6.827, 12.201], [8.874, 8.303, 11.326], [0.179, 5.79, 11.398], [7.186, 3.203, 9.332], [2.666, 6.396, 6.033], [0.243, 10.16, 8.622], [8.902, 8.762, 9.774], [2.792, 3.359, 9.813], [10.173, 4.494, 12.224], [9.349, 5.873, 6.052], [5.136, 2.855, 10.655], [1.136, 8.381, 11.577], [0.976, 8.104, 9.974], [8.902, 1.745, 8.121], [3.367, 3.546, 13.661], [9.834, 4.478, 6.766], [3.682, 5.952, 10.418], [6.479, 3.774, 10.654], [9.504, 2.717, 10.5], [1.863, 9.152, 6.921], [10.144, 7.732, 7.702], [6.03, 9.548, 5.211], [9.42, 3.087, 5.961], [0.948, 4.583, 6.915], [9.185, 1.55, 6.52], [3.348, 5.159, 8.098], [5.19, 6.598, 10.115], [7.209, 9.273, 7.546], [2.166, 7.961, 5.807], [7.536, 3.65, 11.895], [10.306, 8.668, 8.99], [1.65, 2.418, 15.322], [1.078, 0.036, 7.283], [4.611, 9.432, 7.39], [5.838, 8.989, 8.344], [5.655, 7.423, 8.733], [0.573, 4.298, 20.098], [3.155, 4.43, 19.983], [1.769, 4.441, 23.867], [5.609, 6.255, 18.578], [5.746, 2.713, 18.437], [4.208, 0.932, 23.916], [9.672, 0.879, 18.242], [5.876, 4.418, 20.259], [1.804, 2.694, 21.91], [8.684, 2.879, 18.185], [1.768, 0.941, 23.863], [7.02, 7.935, 23.867], [3.262, 1.116, 19.777], [5.645, 4.435, 22.393], [0.397, 4.437, 22.391], [8.314, 6.184, 23.491], [0.756, 6.286, 18.378], [7.283, 2.78, 19.819], [7.436, 8.835, 11.87], [2.165, 6.247, 19.818], [5.779, 9.748, 14.616], [4.21, 4.434, 23.917], [5.645, 0.933, 22.394], [9.458, 0.937, 23.919], [6.065, 0.916, 16.694], [1.806, 9.685, 21.909], [0.669, 9.77, 18.271], [9.461, 4.436, 23.917], [0.722, 8.011, 20.238], [8.53, 7.952, 20.056], [9.777, 2.688, 22.101], [9.217, 1.217, 16.225], [5.913, 0.803, 20.221], [8.312, 9.684, 23.492], [9.782, 9.689, 22.103], [4.529, 2.684, 22.104], [7.294, 9.556, 19.826], [2.919, 3.24, 17.712], [7.055, 6.186, 21.908], [9.78, 6.186, 22.098], [3.215, 7.988, 19.673], [4.601, 4.477, 18.462], [6.025, 7.965, 20.378], [1.968, 2.655, 19.751], [8.311, 2.686, 23.494], [4.53, 9.683, 22.101], [7.056, 9.68, 21.91], [7.02, 4.438, 23.864], [1.77, 7.934, 23.861], [9.77, 4.649, 18.531], [1.806, 6.182, 21.905], [9.97, 7.978, 18.563], [8.659, 6.302, 18.204], [4.53, 6.183, 22.101], [0.394, 0.939, 22.394], [8.369, 0.924, 19.791], [5.913, 9.43, 18.3], [8.353, 4.518, 20.059], [2.083, 9.806, 19.73], [4.913, 0.752, 18.473], [9.462, 7.934, 23.913], [8.639, 9.533, 18.024], [0.397, 7.935, 22.389], [5.648, 7.933, 22.394], [3.061, 6.183, 23.489], [3.06, 2.685, 23.492], [4.21, 7.933, 23.917], [7.194, 6.275, 19.829], [3.062, 9.682, 23.491], [7.054, 2.684, 21.911], [7.017, 0.934, 23.864], [4.456, 7.902, 17.886], [0.677, 0.986, 20.252], [1.773, 6.748, 16.612], [5.476, 0.801, 15.042], [0.525, 0.058, 14.513], [1.914, 9.956, 16.169], [5.821, 7.446, 16.351], [0.443, 4.193, 16.919], [3.182, 6.083, 17.918], [6.393, 1.955, 14.301], [5.993, 5.828, 15.57], [1.872, 5.873, 15.25], [7.254, 3.022, 16.18], [9.539, 0.767, 14.508], [0.949, 1.929, 17.926], [8.498, 10.031, 14.316], [5.255, 4.51, 16.484], [0.4, 7.808, 16.515], [3.232, 5.641, 13.377], [7.326, 9.154, 16.126], [3.02, 7.98, 16.352], [3.424, 9.909, 17.989], [5.293, 5.961, 14.075]]}, "structure_after_r2SCAN": {"cell_angstrom": [10.5, 10.5, 29.0], "elements": "O O O Si O Si Si Si O O O O O O Si O Si Si O O O O O O Si O Si O O Si Si Si O Si O O O Si Si O O O O O O O O Si O O O Si O Si O O O O O O Si O Si O Si O Si O Si O Si O O O O O O O Hf O O O O O O Hf Hf Hf O Hf O Hf O O Hf O O O O O O O O O O Hf O O Hf O O O O Hf O Hf Hf O O O O Hf O Hf O O Hf O O O Hf Hf O O Hf Hf Hf Hf O Hf Hf O O Hf O V V O Ca O O O O V O Ca V O O O O Ca Ca O O O", "tags": "1010001111111110011110001100010101011111001110111010111000000010011100001121121121221222111112221212112112221122111122222121122111112122222122211111111111111111111111", "positions_angstrom": [[5.961, 9.736, 9.781], [4.009, 0.845, 5.677], [2.86, 1.348, 12.742], [4.506, 9.771, 5.792], [3.148, 3.468, 6.145], [2.521, 4.906, 6.741], [2.688, 4.961, 9.611], [8.762, 2.993, 9.086], [4.922, 10.169, 12.09], [9.355, 6.74, 11.233], [9.564, 2.266, 13.13], [10.215, 9.03, 12.032], [1.17, 5.366, 10.082], [8.008, 5.546, 15.084], [3.207, 2.442, 13.929], [4.399, 2.02, 8.037], [7.486, 9.611, 5.984], [4.02, 2.26, 9.647], [4.123, 1.44, 14.891], [3.469, 0.852, 10.245], [5.217, 7.701, 11.289], [7.993, 0.663, 5.842], [10.472, 0.589, 6.227], [8.596, 8.468, 5.569], [5.939, 9.164, 11.315], [6.188, 5.355, 10.377], [9.773, 7.464, 6.125], [3.448, 8.718, 5.081], [9.188, 4.302, 8.255], [3.413, 0.223, 11.745], [3.411, 1.947, 6.74], [2.014, 3.39, 16.566], [0.634, 7.739, 5.236], [9.23, 3.307, 11.962], [2.069, 1.305, 7.398], [2.425, 9.408, 11.827], [1.319, 6.911, 12.161], [8.903, 8.336, 11.323], [0.252, 5.872, 11.38], [7.201, 3.195, 9.323], [2.666, 6.396, 6.033], [0.243, 10.16, 8.622], [8.906, 8.769, 9.764], [2.825, 3.368, 9.822], [10.256, 4.572, 12.183], [9.349, 5.873, 6.052], [5.179, 2.849, 10.648], [1.168, 8.455, 11.55], [1.011, 8.145, 9.949], [8.902, 1.745, 8.121], [3.721, 3.782, 13.316], [9.834, 4.478, 6.766], [3.712, 5.962, 10.409], [6.517, 3.783, 10.647], [9.574, 2.755, 10.456], [1.863, 9.152, 6.921], [10.144, 7.732, 7.702], [6.03, 9.548, 5.211], [9.42, 3.087, 5.961], [0.948, 4.583, 6.915], [9.185, 1.55, 6.52], [3.348, 5.159, 8.098], [5.217, 6.6, 10.099], [7.209, 9.273, 7.546], [2.166, 7.961, 5.807], [7.633, 3.726, 11.838], [10.309, 8.673, 8.985], [2.052, 2.726, 15.089], [1.078, 0.036, 7.283], [4.611, 9.432, 7.39], [5.838, 8.989, 8.344], [5.655, 7.423, 8.733], [1.115, 4.684, 19.816], [3.692, 4.791, 19.707], [2.32, 4.818, 23.588], [6.111, 6.612, 18.313], [6.257, 3.077, 18.167], [4.759, 1.308, 23.638], [10.18, 1.237, 18.027], [6.418, 4.791, 19.977], [2.356, 3.071, 21.631], [9.189, 3.247, 17.907], [2.319, 1.317, 23.584], [7.572, 8.312, 23.589], [3.777, 1.495, 19.514], [6.197, 4.812, 22.115], [0.949, 4.814, 22.112], [8.865, 6.561, 23.212], [1.258, 6.653, 18.111], [7.81, 3.157, 19.541], [7.456, 8.838, 11.867], [2.674, 6.595, 19.541], [6.182, 10.052, 14.411], [4.762, 4.81, 23.639], [6.197, 1.31, 22.116], [10.01, 1.313, 23.64], [6.515, 1.289, 16.42], [2.358, 10.062, 21.63], [1.174, 10.136, 18.006], [10.013, 4.812, 23.638], [1.245, 8.384, 19.96], [9.051, 8.312, 19.799], [10.328, 3.065, 21.822], [9.651, 1.498, 16.015], [6.435, 1.165, 19.94], [8.863, 10.06, 23.214], [10.333, 10.066, 21.825], [5.08, 3.06, 21.825], [7.808, 9.919, 19.556], [3.42, 3.602, 17.418], [7.607, 6.563, 21.629], [10.331, 6.563, 21.819], [3.723, 8.343, 19.388], [5.12, 4.837, 18.19], [6.54, 8.338, 20.087], [2.489, 3.03, 19.485], [8.862, 3.062, 23.215], [5.082, 10.059, 21.822], [7.608, 10.057, 21.631], [7.572, 4.814, 23.585], [2.321, 8.311, 23.582], [10.279, 5.022, 18.261], [2.358, 6.559, 21.626], [10.477, 8.344, 18.306], [9.16, 6.671, 17.925], [5.082, 6.56, 21.822], [0.946, 1.316, 22.115], [8.885, 1.304, 19.554], [6.412, 9.789, 18.014], [8.891, 4.889, 19.792], [2.6, 10.173, 19.459], [5.412, 1.124, 18.218], [10.013, 8.31, 23.635], [9.138, 9.901, 17.8], [0.949, 8.312, 22.11], [6.2, 8.31, 22.115], [3.613, 6.56, 23.211], [3.612, 3.062, 23.214], [4.762, 8.31, 23.639], [7.714, 6.64, 19.552], [3.613, 10.059, 23.213], [7.605, 3.061, 21.632], [7.569, 1.311, 23.585], [4.953, 8.258, 17.626], [1.197, 1.353, 19.977], [2.283, 7.106, 16.343], [5.887, 1.117, 14.795], [0.928, 0.267, 14.305], [2.383, 10.296, 15.939], [6.285, 7.73, 16.063], [0.941, 4.567, 16.646], [3.679, 6.435, 17.636], [6.793, 2.229, 13.998], [6.458, 6.135, 15.248], [2.399, 6.217, 14.989], [7.735, 3.342, 15.867], [9.926, 0.937, 14.353], [1.44, 2.309, 17.686], [8.898, 10.184, 14.188], [5.751, 4.842, 16.201], [0.902, 8.148, 16.244], [3.631, 5.905, 13.085], [7.726, 9.482, 15.962], [3.517, 8.348, 16.1], [3.921, 10.284, 17.731], [5.695, 6.224, 13.778]]}, "run_times": ["melt and quench of 2 cells with the learned potential PET-MAD, 64 runs (166 atoms): 2,355 to 5,177 s each on 4 vCPUs (AMD EPYC, Intel Xeon).", "r²SCAN relaxation, 128 runs (166 atoms): 123 to 894 s each on 16 vCPUs (AMD EPYC, Intel Xeon).", "HSE06 single point, 4 runs (166 atoms): 862 to 1,132 s each on 16 vCPUs (Intel Xeon)."]}